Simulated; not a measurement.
{"formula": "CsAuF4", "space_group": "Immm", "property": "Seebeck coefficient against doping and temperature", "of": {"carriers": "holes"}, "method": {"name": "Boltzmann equation at a constant relaxation time, on HSE06's bands with spin–orbit coupling, as our own script fitted them to its levels and r²SCAN's", "program": "The DFT code and BoltzTraP2 26.3.1", "known_error": "In our only tests with gaps over 1 eV in r²SCAN, on three oxides and TiCoSb, whose gaps reach 2.2 eV, it fell short of all 14 measured coefficients, typically by a third."}, "notes": ["BoltzTraP2 interpolated the bands from 112 k-points that symmetry leaves distinct, and misses further points near the edges by about 1 meV.", "Each mass is that of one parabolic band with as many holes and the same conductivity or Seebeck coefficient.", "While one sign of carrier conducts, the coefficient depends on how the relaxation time changes with energy, and not on its length. The second set of values has scattering in proportion to the density of states, which in doped crystals missed measurements by more, nearly always falling short, and sometimes had the wrong sign.", "The highest power factor is sought among the dopings of 10¹⁷ to 10²¹ per cm³ that give the coefficient the carriers' own sign, and leave the Fermi level within 0.5 eV of the gap.", "Doping only moves the Fermi level in the static crystal's bands, which is crude at 10²¹ per cm³. Phonon drag and polarons are left out, and whether the crystal can be so doped or so heated isn't calculated.", "The remaining notes are on the crystal's structure and ground state.", "In our tests on compounds of Rh, Ir, Pd, Pt or Au with oxygen or a halogen, the gap in r²SCAN was typically 30 to 50% narrower than HSE06's, which may itself be too wide.", "With spin–orbit coupling a gap in r²SCAN is usually too narrow, so it needn't be nearer the real one than the gap without."], "caution": "Some of these results are doubtful; see the notes after them.", "structure": {"cell": {"a": 5.384, "b": 6.64, "c": 12.676}, "sites": [["Cs", "4i", 0, 0, 0.2162], ["Au", "2b", 0, 0.5, 0.5], ["Au", "2d", 0.5, 0, 0.5], ["F", "4g", 0, 0.2095, 0], ["F", "4j", 0.5, 0, 0.3472], ["F", "8l", 0, 0.2983, 0.3899]], "relaxed_in": "r²SCAN", "starting_structure": "a calculated one from the Materials Project"}, "values": {"net_doping_per_cm3": [1e+18, 1e+19, 1e+20, 1e+21], "seebeck_coefficient_microvolt_per_K": {"300 K": [675, 477, 278, 85], "600 K": [729, 531, 332, 133], "900 K": [763, 564, 366, 166]}, "seebeck_coefficient_with_scattering_by_density_of_states_microvolt_per_K": {"300 K": [660, 462, 263, 64], "600 K": [708, 510, 311, 108], "900 K": [742, 543, 345, 142]}, "seebeck_coefficient_by_axis_microvolt_per_K": {"a": {"300 K": [674, 475, 277, 82], "600 K": [726, 527, 329, 129], "900 K": [760, 562, 364, 164]}, "b": {"300 K": [677, 478, 280, 88], "600 K": [732, 533, 335, 136], "900 K": [764, 566, 367, 167]}, "c": {"300 K": [713, 515, 329, 211], "600 K": [891, 693, 496, 301], "900 K": [906, 708, 509, 307]}}, "conductivity_over_relaxation_time_1e18_per_ohm_m_s": {"300 K": [0.0078, 0.078, 0.77, 6.6], "600 K": [0.0052, 0.052, 0.51, 4.2], "900 K": [0.0032, 0.031, 0.31, 2.6]}, "conductivity_over_relaxation_time_by_axis_1e18_per_ohm_m_s": {"a": {"300 K": [0.011, 0.11, 1.1, 9.3], "600 K": [0.0073, 0.073, 0.72, 5.8], "900 K": [0.0044, 0.044, 0.43, 3.6]}, "b": {"300 K": [0.012, 0.12, 1.2, 10], "600 K": [0.0082, 0.082, 0.81, 6.7], "900 K": [0.0051, 0.05, 0.5, 4.2]}, "c": {"300 K": [6.4e-06, 6.3e-05, 0.00062, 0.0074], "600 K": [1.1e-05, 0.00011, 0.0011, 0.013], "900 K": [1.4e-05, 0.00014, 0.0014, 0.015]}}, "fermi_level_below_the_valence_band_top_eV": {"300 K": [-0.15, -0.09, -0.03, 0.06], "600 K": [-0.36, -0.24, -0.12, 0.02], "900 K": [-0.59, -0.41, -0.23, -0.04]}, "conductivity_mass_in_electron_masses": {"300 K": [3.6, 3.6, 3.7, 4.3], "600 K": [5.4, 5.4, 5.5, 6.8], "900 K": [8.9, 9.0, 9.1, 11]}, "seebeck_mass_in_electron_masses": {"300 K": [4.1, 4.1, 4.0, 3.0], "600 K": [3.1, 3.1, 3.1, 2.6], "900 K": [2.7, 2.7, 2.7, 2.4]}, "highest_power_factor_over_relaxation_time_1e10_W_per_m_K2_s": {"300 K": 7.6, "600 K": 8.7, "900 K": 7.5}, "doping_at_that_power_factor_per_cm3": {"300 K": 3e+20, "600 K": 5e+20, "900 K": 7e+20}, "seebeck_coefficient_at_that_power_factor_microvolt_per_K": {"300 K": 180, "600 K": 193, "900 K": 199}, "gap_of_these_bands_eV": 4.43}, "ground_state": {"method": "r²SCAN", "program": "dft", "energy_above_hull_meV_per_atom": 0, "magnetic_order": "none"}, "notes_on_the_results": {"notes": ["The bands are r²SCAN's, corrected by a fit to HSE06's own levels at 38 k-points. Near the edges the fit misses a point that is left out of it by about 2 meV, on average.", "The bands have a gap of 4.43 eV, against a gap of 2.78 eV in r²SCAN with spin–orbit coupling.", "Within 0.3 eV of their top, the valence bands have maxima at the zone-boundary point k = (0.5, 0.5, 0.5) (one valley) and at the zone-boundary point k = (0.5, 0.5, 0.5) (one valley, 0.22 eV lower). Here k is in the reciprocal axes of the conventional cell. Valleys with a barrier of under 15 meV between them count as one.", "The values without an axis are for grains of all orientations side by side. It can conduct under 5% as well along c as it does at best, so the coefficient there is of little use."]}, "run_times": {"this_property": ["r²SCAN+SOC single point with band energies, 4 runs (12 atoms, 48 k-points): from 14 s (bands at 34 k-points) to 22 s (bands at 6 k-points) on 16 vCPUs, summing to 74 s.", "Gaussian-process model of a hybrid's correction to the bands, 3 runs: 1 s each on 4 vCPUs (AMD EPYC), summing to 3 s.", "HSE06+SOC single point with band energies, 2 runs (12 atoms, 16 k-points, light settings): 52 s (bands at 14 k-points) and 71 s (bands at 18 k-points) on 16 vCPUs (AMD EPYC).", "BoltzTraP2, band interpolation and Boltzmann transport (12 atoms, 8 bands, 112 irreducible k-points): 5 s on 4 vCPUs (AMD EPYC).", "BoltzTraP2, band interpolation and search for valleys (12 atoms, 8 bands, 112 irreducible k-points): 2 s on 4 vCPUs (AMD EPYC).", "Together these used 53 vCPU-minutes."]}}